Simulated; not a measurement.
{"formula": "BaIr2GeAs", "space_group": "I4mm", "property": "plasma frequency and Fermi velocity", "method": {"name": "r²SCAN", "program": "The DFT code and BoltzTraP2 26.3.1", "known_error": "In our tests on 28 metals, its plasma frequencies missed the measured ones by 13% in the median and were mostly too high, most of all in the magnets Fe and FeSn, at 1.7 and 2.6 times the measured."}, "notes": ["BoltzTraP2 interpolated the bands from 180 irreducible k-points. The sums over the Fermi surface are at 300 K, without spin–orbit coupling. The plasma frequency is Drude's, unscreened. All electrons are taken to have one mean free path λ, which isn't calculated. Correlations that make electrons heavier are left out."], "structure": {"cell": {"a": 4.107, "c": 12.877}, "sites": [["Ba", "2a", 0, 0, 0], ["Ir", "4b", 0, 0.5, 0.2475], ["Ge", "2a", 0, 0, 0.3532], ["As", "2a", 0, 0, 0.6458]], "relaxed_in": "r²SCAN", "starting_structure": "a calculated one from the Open Quantum Materials Database"}, "values": {"plasma_frequency_eV": 3.6, "rms_fermi_velocity_1e5_m_per_s": 5.1, "resistivity_times_mean_free_path_1e-16_ohm_m2": 20.8, "lowest_plasma_frequency_eV": 3.03, "highest_plasma_frequency_eV": 3.85, "resistivity_times_mean_free_path_along_best_axis_1e-16_ohm_m2": 18.5, "resistivity_times_mean_free_path_along_worst_axis_1e-16_ohm_m2": 27.8}, "ground_state": {"method": "r²SCAN", "program": "dft", "energy_above_hull_meV_per_atom": 0, "magnetic_order": "none"}, "notes_on_the_results": {"notes": ["The plasma frequency is 3.85 eV in the ab plane and 3.03 along c, with a root mean square of 3.60. On their own k-mesh, these sums have 0.41 states per eV and atom at the Fermi level.", "The resistivity times λ is 18.5 × 10⁻¹⁶ Ω m² in the ab plane and 27.8 along c, with a harmonic mean of 20.8."]}, "run_times": {"this_property": ["r²SCAN single point with band energies, 3 runs (5 atoms, 400 k-points): from 17 s (bands at 87 k-points) to 46 s (bands at 320 k-points) on 4 vCPUs (AMD EPYC), summing to 87 s.", "BoltzTraP2, band interpolation and Boltzmann transport, 2 runs (5 atoms, 4 bands): 4 s (87 irreducible k-points) and 4 s (180 irreducible k-points) on 4 vCPUs (AMD EPYC).", "Together these used 6.3 vCPU-minutes."]}}